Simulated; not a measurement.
{"formula": "Zr4GeTe5", "space_group": "C2/m", "property": "relaxed structure and formation energy", "method": {"name": "r²SCAN+rVV10", "program": "dft", "known_error": "On compounds with a large volume per atom in our tests, it missed measured formation enthalpies by 0.06 eV per atom and volumes by 1.7% on average. Its competing phases and elements may have used any of our builds. Put on one zero, their energies agreed within 0.13 meV per atom in nine of ten, but about one magnetic run in fifty ended in another state."}, "notes": ["A learned potential took the relaxation's first steps, and DFT finished it. No distortion of lower symmetry was looked for, except any that an order of spins or orbitals brings, so the crystal may be unstable against one.", "The values with spin–orbit coupling rest on a further run, with no atom moved. All the others leave it out.", "The hull is built from a list of measured and predicted phases of these elements, in the same method. Most of those were relaxed by a learned potential and then loosely by DFT, which in a few left the potential's cell as it was.", "In our tests the cohesive energies of 22 transition metals missed by 0.4 eV per atom on average, and a compound carries its elements' errors in proportion.", "The states at the Fermi level are averaged over about 0.1 eV.", "A label such as Zr1 counts that element's sites, in the structure's order.", "The formation energy is relative to ω-Zr (lower in r²SCAN+rVV10 than its usual form), diamond Ge and trigonal Te.", "Our list of phases has no other structure of this formula, so none was compared."], "values": {"formation_energy_eV_per_atom": -1.023, "energy_above_hull_meV_per_atom": 30, "cohesive_energy_eV_per_atom": 5.07, "band_gap_eV": 0.0, "states_at_fermi_level_per_eV_per_atom": 0.4, "unenhanced_sommerfeld_coefficient_mJ_per_K2_per_mol_of_atoms": 0.94, "density_g_per_cm3": 6.52, "volume_Å3_per_atom": 27.38, "magnetic_order": "none", "formation_energy_with_spin_orbit_eV_per_atom": -1.019, "band_gap_with_spin_orbit_eV": 0.0, "states_at_fermi_level_with_spin_orbit_per_eV_per_atom": 0.41, "dimensions_of_bonding": 3, "is_polar": false, "nearest_neighbours_Å": {"Zr–Ge": 2.69, "Zr–Te": 2.87}, "neighbours": {"Zr1": "1 Ge at 2.69 Å, 5 Te (2 at 2.89, 2 at 2.93 and 1 at 2.98 Å) and 6 Zr (2 at 3.79, 2 at 3.83 and 2 at 3.93 Å)", "Zr2": "2 Ge at 2.70 Å, 4 Te (1 at 2.87, 1 at 2.93 and 2 at 2.96 Å) and 7 Zr at 3.71 to 3.93 Å", "Ge": "6 Zr (2 at 2.69 and 4 at 2.70 Å) [octahedron, angles 87 to 93°]", "Te1": "4 Zr at 2.96 Å", "Te2": "4 Zr (3 at 2.93 and 1 at 2.98 Å)", "Te3": "3 Zr (1 at 2.87 and 2 at 2.89 Å)"}, "shortest_distances_of_other_pairs_Å": {"Ge–Ge": 3.93}, "lowest_mixture_of_other_formulas": [{"formula": "Zr3GeTe3", "space_group": "I4_132", "share_of_atoms": 0.7, "formation_energy_eV_per_atom": -1.051, "structure_is_from": "Alexandria"}, {"formula": "ZrTe2", "space_group": "P-3m1", "share_of_atoms": 0.3, "formation_energy_eV_per_atom": -1.057, "structure_is_from": "the Materials Project"}], "energy_above_that_mixture_meV_per_atom": 30}, "structure": {"cell": {"a": 17.497, "b": 3.933, "c": 8.132, "beta": 101.98}, "sites": [["Zr", "4i", 0.157, 0, 0.0727], ["Zr", "4i", 0.5004, 0, 0.228], ["Ge", "2a", 0, 0, 0], ["Te", "2c", 0, 0, 0.5], ["Te", "4i", 0.33, 0, 0.1872], ["Te", "4i", 0.3329, 0, 0.6638]], "relaxed_in": "r²SCAN+rVV10", "before_relaxation": {"source": "a calculated one from the Alexandria database", "space_group": "C2/m", "cell": {"a": 17.593, "b": 3.936, "c": 8.199, "beta": 101.55}, "sites": [["Zr", "4i", 0.1563, 0, 0.0703], ["Zr", "4i", 0.4999, 0, 0.2283], ["Ge", "2a", 0, 0, 0], ["Te", "2c", 0, 0, 0.5], ["Te", "4i", 0.3292, 0, 0.1893], ["Te", "4i", 0.3336, 0, 0.6653]]}}, "notes_on_the_results": {"notes": ["Through its 5 Te, Zr1 shares edges with 4 Zr, and corners with 5 Zr (Zr–Te–Zr 82 to 169°). Through its 4 Te, Zr2 shares an edge with 1 Zr, and corners with 9 Zr (Zr–Te–Zr 82 to 180°). That count leaves out Ge.", "The relaxed crystal is itself among the listed phases, one from Alexandria.", "No lower state came from starting with parallel or opposed spins."]}, "run_times": {"relaxation_and_ground_state": ["The learned potential PET-MAD, first guess at the structure, which DFT may not use (10 atoms): 11 s on 4 vCPUs (Intel Xeon).", "r²SCAN+rVV10 single point, 2 runs (10 atoms): 19 s (36 k-points, spin-polarised) and 19 s (135 k-points, light settings) on 4 vCPUs (AMD EPYC).", "r²SCAN+rVV10 single point, 11 runs: from 7 s (10 atoms, 150 k-points, light settings) to 22 s (20 atoms, 72 k-points, spin-polarised, light settings) on 16 vCPUs, summing to 2.5 min.", "r²SCAN+rVV10 relaxation (10 atoms, 160 k-points, 5 steps): 17 s on 16 vCPUs (AMD EPYC).", "r²SCAN+rVV10 single point with band energies (10 atoms, 160 k-points, bands at 239 k-points): 23 s on 16 vCPUs (AMD EPYC).", "r²SCAN+rVV10 single point with density of states (10 atoms, 80 k-points, 640-point k-mesh for the density of states): 13 s on 16 vCPUs (AMD EPYC).", "r²SCAN+rVV10+SOC single point with density of states (10 atoms, 80 k-points, 640-point k-mesh for the density of states): 49 s on 16 vCPUs (AMD EPYC).", "Together these used 70 vCPU-minutes."]}}